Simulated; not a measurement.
{"material": "amorphous SiO₂/largely crystalline HfO₂ with an oxide layer of Ti, at 3.6×10¹⁴ cations/cm²", "family": "thinner and thicker dipole layers between amorphous silica and largely crystalline hafnia", "design": {"dopant": "Ti", "codopant": null, "share": 50, "cations": 4}, "added_cations_1e14_per_cm2": {"Ti": 3.63}, "method": "Learned potentials made this structure. NEP89 quenched the two films, and PET-MAD relaxed them, and then, with every mass set to 25 u, melted the middle of the stack at 5000 K, held it at 3200 K for 4.5 ps, cooled it to 1400 K in 9 ps and then to 100 K, and relaxed it. r²SCAN at 500 eV (PAW, Γ point, dipole correction) then relaxed it for up to 12 steps, towards 0.12 eV/Å. Atoms tagged 0 stayed where the potentials put them, and those tagged 2 moved as one body. The undoped stacks' and crystalline oxides' values were calculated beforehand in the DFT code, with the same PAW files. A threshold shift is the vacuum step of a blank, which is the same stack with a layer of HfO₂, less this stack's. The blank's layer has as many cations as this one. What HSE06 adds to the blank is taken from a blank with eight. No cell was tested for whether bonds still join the silica to the hafnia.", "check_against_measurements": "At this dose the method failed its check. With La, Al and Y, mean shifts from the blank were 0.165 V off, where predicting no shift gives 0.166, though the three came out in the measured order. From the stack with no layer, which wasn't the check's zero, they were 0.05 V off. The measured values were interpolated or scaled from other doses, and the other elements and quantities are unchecked at this one. Measured with Ti alone, in other stacks: about +0.25 V for 1 nm of its oxide (Maeng et al., Applied Physics Letters 96, 082905, 2010).", "limits": "There is no silicon channel, gate metal or fixed charge, and the layer was put at the interface by hand. The potentials have no explicit long-range electrostatics. PET-MAD's energies favour large dipoles more than r²SCAN's do, so it probably exaggerates differences between layers. The slab's free faces can set its gap. The melt's height is fixed by an assumed volume for each oxide, which the added thickness mostly repeats.", "note": "This is one small glass. Its step scatters from glass to glass by 0.6 to 1.2 V, depending on the layer, so only the mean of many is a prediction. A state's shares are as the DFT code divides it among the atoms, and another division would give other shares.", "zero_of_the_shifts": "The blank only adds HfO₂ to HfO₂, which should shift nothing, yet its vacuum step lies 0.21 ± 0.05 V from that of the stack with no layer, for an unknown cause. So the zero of these shifts is unsure by about that much, and those from the blank were mostly more negative than the measured ones. This layer's mean shift is negative from the blank and positive from the stack with no layer, so the calculation doesn't show which way it moves a threshold.", "threshold_shift_of_all_cells_V": {"mean": -0.083, "standard_error": 0.065, "cells": 126, "mean_from_the_stack_with_no_layer": 0.122}, "r2SCAN": {"vacuum_step_hafnia_less_silica_eV": -1.323, "slab_gap_eV": 3.753, "highest_filled_state_shares": {"Si": 0.0, "O": 0.95, "Hf": 0.04, "Ti": 0.0}, "lowest_empty_state_shares": {"Si": 0.01, "O": 0.21, "Hf": 0.06, "Ti": 0.72}, "threshold_shift_V": -0.42, "largest_force_left_eV_per_angstrom": 0.092, "dopants": {"Ti": {"effective_coordination_number": 4.67, "oxygen_bond_angstrom": 1.888, "share_of_its_oxygens_on_Si": 0.39, "share_of_its_oxygens_on_Hf": 0.72}}, "Si_O_Si_bridges": 44, "oxygens_on_one_Si": 8, "O_O_bonds": 0}, "structure_from_the_learned_potentials": {"cell_angstrom": [10.5, 10.5, 28.0], "elements": "Si O O O O O O Si O Si O O Si O Si Si O O O O O O O Si O Si Si Si O Si O O Si O Si O O O Si Si O O O O O O Si Si O O O O O O Si Si O O O O O Si Si O O O O Si O Si O Si O Hf Hf O Hf Hf Hf O O Hf Hf O O Hf Hf O Hf O O O O O O O Hf O Hf Hf O O O Hf O O O O O O Hf O O Hf O O O Hf O O O Hf O O O Hf O Hf O O O O O O O Hf Hf O Hf Hf O O O O O O O O O O Ti O Ti Ti Ti O", "tags": "000101010101000101100110101010011100000101101001111000110010110010111110122221212221221211212122211112212211221111111222222112211121212112212111111111111111", "positions_angstrom": [[4.192, 7.309, 6.352], [10.113, 2.678, 7.028], [5.676, 0.878, 5.23], [4.505, 4.734, 12.328], [7.445, 2.252, 6.735], [3.959, 7.998, 12.66], [2.158, 2.069, 6.506], [5.384, 8.152, 11.961], [2.629, 6.923, 6.124], [1.888, 1.227, 12.373], [1.363, 6.406, 8.453], [2.428, 5.556, 10.766], [7.486, 5.762, 8.686], [6.693, 7.176, 8.573], [5.198, 10.013, 6.049], [8.395, 0.313, 9.86], [8.448, 8.192, 6.485], [7.477, 5.308, 10.203], [8.677, 7.406, 11.357], [10.499, 6.681, 6.085], [5.989, 3.708, 5.362], [3.732, 3.332, 10.256], [0.728, 7.587, 10.693], [3.377, 1.341, 7.302], [10.191, 8.934, 12.825], [1.363, 6.176, 6.825], [9.738, 10.444, 12.469], [5.959, 2.256, 6.112], [6.198, 9.372, 12.63], [1.162, 3.162, 7.188], [6.44, 9.789, 7.07], [8.357, 5.049, 12.485], [1.105, 6.13, 10.041], [9.648, 0.077, 10.857], [8.837, 1.728, 7.333], [5.156, 6.067, 5.992], [8.263, 9.516, 8.888], [6.666, 4.734, 7.732], [5.213, 7.354, 9.19], [9.96, 4.925, 12.177], [4.788, 8.552, 5.446], [5.818, 1.416, 12.984], [4.781, 5.883, 9.861], [4.737, 2.256, 7.212], [7.085, 0.551, 10.786], [1.644, 3.34, 8.744], [6.424, 5.077, 6.138], [6.839, 0.334, 12.384], [6.315, 2.034, 17.095], [2.522, 2.463, 13.223], [10.397, 3.556, 12.861], [8.926, 6.031, 8.003], [8.643, 1.626, 8.94], [3.774, 10.405, 6.718], [3.961, 4.73, 13.872], [7.638, 6.168, 11.571], [4.245, 7.67, 7.95], [7.83, 5.786, 5.638], [5.192, 8.448, 10.362], [1.404, 4.589, 6.502], [0.056, 6.304, 12.873], [10.19, 7.602, 11.945], [8.938, 6.659, 6.492], [8.978, 0.225, 6.72], [0.482, 0.802, 13.026], [2.813, 1.052, 8.799], [10.413, 5.102, 10.592], [2.51, 2.384, 9.713], [1.627, 1.754, 10.89], [3.893, 4.886, 10.798], [6.283, 6.802, 12.136], [8.029, 9.513, 7.278], [4.151, 1.612, 18.268], [9.595, 1.525, 22.343], [4.347, 9.358, 21.242], [0.848, 7.919, 22.767], [6.096, 1.523, 22.344], [0.54, 3.263, 17.14], [9.595, 6.774, 22.342], [4.422, 9.684, 19.088], [2.597, 8.242, 20.95], [7.845, 9.361, 21.246], [2.596, 6.771, 22.339], [0.751, 4.836, 15.505], [0.843, 5.479, 22.709], [0.846, 4.108, 21.241], [9.57, 5.768, 18.66], [7.841, 5.481, 22.716], [2.597, 0.336, 18.65], [0.815, 9.635, 19.133], [7.847, 2.673, 22.769], [6.272, 9.717, 17.191], [6.096, 2.994, 20.954], [4.504, 8.476, 15.374], [7.847, 7.923, 22.77], [4.345, 7.92, 22.768], [7.844, 4.111, 21.244], [2.657, 4.002, 17.205], [7.934, 8.366, 17.589], [6.095, 0.602, 18.601], [7.898, 9.683, 19.131], [2.596, 2.991, 20.949], [4.344, 2.67, 22.768], [3.249, 9.123, 14.121], [7.841, 0.232, 22.718], [9.584, 0.272, 20.759], [2.145, 6.713, 16.894], [9.58, 7.168, 17.115], [0.848, 2.67, 22.767], [2.591, 0.267, 20.757], [2.568, 5.565, 18.592], [6.245, 4.462, 17.131], [3.1, 0.182, 12.626], [4.596, 3.292, 17.157], [2.575, 9.402, 17.233], [2.336, 4.867, 13.646], [9.311, 2.001, 17.147], [0.846, 9.358, 21.241], [9.595, 8.246, 20.954], [6.091, 0.271, 20.758], [0.843, 0.229, 22.711], [4.346, 4.109, 21.241], [2.592, 5.517, 20.756], [7.823, 1.716, 19.046], [3.975, 5.932, 14.955], [6.096, 6.771, 22.343], [6.09, 5.52, 20.756], [4.622, 8.443, 17.291], [1.018, 1.592, 18.365], [4.238, 6.83, 18.561], [4.346, 0.228, 22.714], [4.432, 4.332, 19.025], [6.097, 8.244, 20.954], [1.038, 2.266, 15.476], [9.584, 5.521, 20.757], [6.113, 5.803, 18.624], [9.613, 0.574, 18.594], [9.596, 2.996, 20.954], [2.596, 1.522, 22.341], [0.795, 8.29, 17.532], [4.346, 5.478, 22.712], [1.715, 7.949, 14.642], [7.884, 6.929, 19.033], [0.776, 4.364, 19.023], [9.289, 4.387, 17.218], [4.446, 3.386, 14.75], [7.781, 4.364, 19.159], [6.3, 7.22, 17.135], [0.86, 6.907, 18.981], [9.639, 9.643, 17.176], [2.073, 6.227, 15.108], [8.314, 0.368, 13.101], [4.209, 1.65, 13.835], [7.827, 3.084, 17.706], [1.105, 3.508, 14.228], [3.888, 0.525, 15.066]]}, "structure_after_r2SCAN": {"cell_angstrom": [10.5, 10.5, 28.0], "elements": "Si O O O O O O Si O Si O O Si O Si Si O O O O O O O Si O Si Si Si O Si O O Si O Si O O O Si Si O O O O O O Si Si O O O O O O Si Si O O O O O Si Si O O O O Si O Si O Si O Hf Hf O Hf Hf Hf O O Hf Hf O O Hf Hf O Hf O O O O O O O Hf O Hf Hf O O O Hf O O O O O O Hf O O Hf O O O Hf O O O Hf O O O Hf O Hf O O O O O O O Hf Hf O Hf Hf O O O O O O O O O O Ti O Ti Ti Ti O", "tags": "000101010101000101100110101010011100000101101001111000110010110010111110122221212221221211212122211112212211221111111222222112211121212112212111111111111111", "positions_angstrom": [[4.192, 7.309, 6.352], [10.113, 2.678, 7.028], [5.676, 0.878, 5.23], [4.612, 4.755, 12.284], [7.445, 2.252, 6.735], [4.065, 8.103, 12.729], [2.158, 2.069, 6.506], [5.465, 8.202, 11.971], [2.629, 6.923, 6.124], [1.988, 1.359, 12.443], [1.363, 6.406, 8.453], [2.479, 5.567, 10.77], [7.486, 5.762, 8.686], [6.693, 7.176, 8.573], [5.198, 10.013, 6.049], [8.435, 0.313, 9.86], [8.448, 8.192, 6.485], [7.511, 5.332, 10.211], [8.728, 7.441, 11.358], [10.499, 6.681, 6.085], [5.989, 3.708, 5.362], [3.781, 3.348, 10.211], [0.78, 7.608, 10.684], [3.377, 1.341, 7.302], [10.273, 8.99, 12.809], [1.363, 6.176, 6.825], [9.841, 10.508, 12.46], [5.959, 2.256, 6.112], [6.288, 9.424, 12.634], [1.162, 3.162, 7.188], [6.44, 9.789, 7.07], [8.419, 5.081, 12.489], [1.149, 6.142, 10.05], [9.712, 0.111, 10.845], [8.837, 1.728, 7.333], [5.156, 6.067, 5.992], [8.263, 9.516, 8.888], [6.666, 4.734, 7.732], [5.213, 7.354, 9.19], [10.026, 4.983, 12.22], [4.788, 8.552, 5.446], [5.944, 1.497, 12.997], [4.813, 5.88, 9.83], [4.737, 2.256, 7.212], [7.145, 0.57, 10.799], [1.644, 3.34, 8.744], [6.424, 5.077, 6.138], [6.936, 0.385, 12.398], [6.693, 2.362, 17.204], [2.62, 2.626, 13.252], [10.53, 3.681, 12.992], [8.926, 6.031, 8.003], [8.643, 1.626, 8.94], [3.774, 10.405, 6.718], [4.18, 4.886, 13.859], [7.696, 6.196, 11.572], [4.245, 7.67, 7.95], [7.83, 5.786, 5.638], [5.212, 8.444, 10.372], [1.404, 4.589, 6.502], [0.101, 6.376, 12.886], [10.244, 7.653, 11.935], [8.938, 6.659, 6.492], [8.978, 0.225, 6.72], [0.576, 0.871, 13.042], [2.813, 1.052, 8.799], [10.47, 5.115, 10.627], [2.543, 2.401, 9.705], [1.713, 1.823, 10.941], [3.943, 4.89, 10.774], [6.346, 6.84, 12.148], [8.029, 9.513, 7.278], [4.512, 1.925, 18.309], [9.984, 1.872, 22.428], [4.736, 9.705, 21.327], [1.237, 8.266, 22.851], [6.485, 1.87, 22.428], [0.919, 3.567, 17.25], [9.984, 7.121, 22.426], [4.803, 10.013, 19.165], [2.986, 8.589, 21.034], [8.234, 9.708, 21.33], [2.985, 7.118, 22.424], [1.062, 5.103, 15.608], [1.231, 5.826, 22.793], [1.235, 4.455, 21.325], [9.952, 6.102, 18.744], [8.23, 5.828, 22.8], [2.977, 0.644, 18.735], [1.2, 9.954, 19.212], [8.236, 3.02, 22.854], [6.625, 10.044, 17.251], [6.485, 3.341, 21.038], [4.787, 8.678, 15.435], [8.236, 8.27, 22.854], [4.734, 8.266, 22.852], [8.233, 4.458, 21.328], [3.033, 4.323, 17.272], [8.309, 8.686, 17.652], [6.469, 0.916, 18.676], [8.267, 10.014, 19.194], [2.985, 3.338, 21.033], [4.733, 3.017, 22.852], [3.491, 9.291, 14.199], [8.23, 0.579, 22.802], [9.973, 0.619, 20.843], [2.562, 7.009, 16.99], [9.964, 7.479, 17.199], [1.237, 3.017, 22.852], [2.98, 0.614, 20.842], [2.961, 5.878, 18.681], [6.595, 4.792, 17.203], [3.219, 0.34, 12.712], [4.964, 3.608, 17.225], [2.947, 9.71, 17.308], [2.556, 5.087, 13.706], [9.7, 2.311, 17.267], [1.235, 9.705, 21.326], [9.983, 8.593, 21.039], [6.48, 0.618, 20.842], [1.231, 0.576, 22.795], [4.735, 4.456, 21.325], [2.981, 5.864, 20.841], [8.202, 2.04, 19.145], [4.308, 6.098, 14.929], [6.485, 7.118, 22.427], [6.479, 5.867, 20.84], [4.99, 8.755, 17.354], [1.411, 1.909, 18.46], [4.621, 7.165, 18.653], [4.735, 0.575, 22.798], [4.808, 4.656, 19.097], [6.486, 8.591, 21.039], [1.359, 2.544, 15.571], [9.972, 5.868, 20.841], [6.486, 6.131, 18.696], [9.999, 0.879, 18.684], [9.984, 3.342, 21.039], [2.985, 1.869, 22.425], [1.175, 8.6, 17.602], [4.734, 5.824, 22.797], [1.965, 8.129, 14.757], [8.26, 7.265, 19.098], [1.169, 4.694, 19.104], [9.674, 4.696, 17.33], [4.643, 3.549, 14.75], [8.152, 4.705, 19.242], [6.669, 7.546, 17.211], [1.249, 7.232, 19.056], [10.029, 9.963, 17.264], [2.421, 6.429, 15.239], [8.414, 0.421, 13.105], [4.354, 1.827, 13.852], [8.21, 3.397, 17.817], [1.315, 3.761, 14.297], [4.103, 0.707, 15.1]]}, "run_times": ["melt and quench of 2 cells with the learned potential PET-MAD, 64 runs (156 atoms): 2,020 to 5,730 s each on 4 vCPUs (AMD EPYC, Intel Xeon).", "r²SCAN relaxation, 128 runs (156 atoms): 102 to 724 s each on 16 vCPUs (AMD EPYC, Intel Xeon).", "HSE06 single point, 4 runs (156 atoms): 364 to 575 s each on 16 vCPUs (AMD EPYC)."]}